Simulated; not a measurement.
{"formula": "Fe3AlC", "space_group": "R-3m", "property": "surface energy and work function", "of": {"face": "(1 0 -1 1)", "terminations": ["Fe2C, with FeAl at 1.91 Å beneath it as cut", "FeAl, with Fe2C at 1.91 Å beneath it as cut"]}, "method": {"name": "r²SCAN on a slab", "program": "dft", "known_error": "In our r²SCAN tests on four faces of Fe and Ni, work functions were 0.25 to 1.0 eV too low, and Fe's mean surface energy matched measurement; other magnets' are untested."}, "notes": ["The slab was started in the crystal's magnetic order, and no other was tried at the face.", "The surface stress is rough: in our test on one face of a metal, it went from 0.8 to 1.9 N/m with the mesh and the thickness.", "The moments are sizes, for each element's outermost atoms, however deep those lie. Each is within a sphere whose radius is about 0.4 of its atom's shortest bond, so a change in that bond at the face changes the value by that alone.", "The cut breaks 27.5 Fe–Al (2.65 to 2.75 Å), 27.5 Fe–Fe (2.65 to 2.75 Å) and 6.9 Fe–C (1.91 Å) bonds per nm², for the two new faces together.", "The slab's two sides differ, so its energy and stress are their means, and any pair of numbers is in the order of the terminations.", "The slab is bare and stoichiometric. A learned potential (PET-OMat) chose its cut and starting positions, from which r²SCAN relaxed it, with its middle held. A reconstruction may have been missed, and no other thickness was tried.", "The remaining notes are on the crystal's structure and ground state.", "r²SCAN puts the magnetic metals Cr, Fe and Co too low in energy beside many of their compounds, so one that has been made can seem unstable, most of all where that element is among its competing phases.", "r²SCAN can give a metal moments that are too large, or that the real one lacks, and can choose the wrong order."], "structure": {"cell": {"a": 5.303, "c": 6.837}, "sites": [["Fe", "9d", 0.5, 0, 0.5], ["Al", "3b", 0, 0, 0.5], ["C", "3a", 0, 0, 0]], "relaxed_in": "r²SCAN", "starting_structure": "a calculated one from the Materials Project", "slab": {"atoms": 30, "thickness_A": 11.4, "surface_cell": {"a": 5.3, "b": 5.49, "gamma": 90.0}}}, "values": {"mean_surface_energy_J_per_m2": 1.98, "work_function_eV": [4.92, 4.53], "mean_tensile_surface_stress_averaged_over_directions_N_per_m": 1.6, "outer_atoms_move_out_from_slab_middle_A": [{"Fe": -0.13, "C": 0.12}, {"Fe": -0.02, "Al": -0.12}], "moment_within_spheres_of_topmost_atoms_μB": [{"Fe": 2.4}, {"Fe": 2.36}], "their_moment_within_spheres_in_the_crystal_μB": [{"Fe": 2.13}, {"Fe": 2.13}]}, "ground_state": {"method": "r²SCAN", "program": "dft", "energy_above_hull_meV_per_atom": 118, "magnetic_order": "antiferromagnetic"}, "notes_on_the_results": {"notes": ["The remaining notes are on the crystal's structure and ground state.", "The crystal's relaxation began in space group Pm-3m with 5 atoms in the primitive cell, and didn't keep that symmetry."]}, "run_times": {"this_property": ["The learned potential PET-OMat, first guess at the structure, which DFT may not use (10 atoms): 15 s on 4 vCPUs (Intel Xeon).", "The learned potential PET-OMat, screening and relaxations of candidate slabs, 3 runs (at most 96 atoms): from 39 s (1 face) to 2.0 min (12 faces) on 16 vCPUs (Intel Xeon), summing to 3.4 min.", "r²SCAN relaxation in a fixed cell, 5 runs (spin-polarised, cell with vacuum): from 75 s to 2.4 min (both of those: 40 atoms, 35 k-points, 5 steps) on 16 vCPUs (AMD EPYC), summing to 9.3 min.", "r²SCAN single point, 8 runs (spin-polarised): from 65 s (10 atoms, 2,000 k-points) to 3.4 min (40 atoms, 80 k-points, cell with vacuum) on 16 vCPUs (AMD EPYC), summing to 15 min.", "Together these used 7.3 vCPU-hours.", "These runs were for 5 cuts of its faces together."]}}